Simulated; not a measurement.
{"property": "XPS core-level shifts at a defect", "host": "zinc-blende GaAs", "formula": "GaAs", "space_group": "F-43m", "defect": "Be on a site of Ga next to N on a site of As", "symbol": "Be_Ga–N_As(-1)", "charge": -1, "series": ["Core-level shifts of N in zinc-blende GaAs", "Core-level shifts of Be in zinc-blende GaAs", "Core-level shifts of the host's atoms around a guest on a site of Ga next to N on a site of As in zinc-blende GaAs"], "method": "Every value is calculated by DFT, and not measured, in the plane-wave PAW program VASP 6.6.1. The cell has 216 sites, on a lattice from r²SCAN in our DFT code, with one mean-value k-point, a cutoff of 410 eV, a finer grid for the density than usual and the PAW files As_GW, Be_GW, Ga_GW and N. The Ga that gets a hole has Ga_d_GW instead, whose d shell is in the valence, both with the hole and without, but not in the relaxation or the table of atoms. The start is the lowest state of this charge in an earlier search of many sites, shapes and spins, in r²SCAN and HSE06. Its relaxation is in the meta-GGA r²SCAN, as a closed shell. That state's bonds, charges and core levels are used to choose at most three atoms, within 5.5 Å of the defect. On that structure, r²SCAN, the screened hybrid HSE06 and the GGA PBEsol give each one's binding energy as the difference of two total energies (ΔSCF), without and with a whole core hole. Its electron leaves the cell, the valence electrons relax, and the atoms and the other core electrons are held. The hole has no spin, and there is no spin–orbit coupling. Such an energy holds a constant of the PAW file, so only its shift is given, from a reference in the same supercell. Our own code aligns each cell with the perfect one by its far atoms' core levels, and takes out the potential of a charged defect's images, as Kumagai and Oba's point charges (Phys. Rev. B 89, 195205) in the crystal's calculated static permittivity. Bader charges are from critic2, with the smooth valence density summed in the whole density's basins, so they can differ from all-electron ones. The warm-ups start from neutral atoms' density, which in a charged cell draws a harmless warning from VASP's mixer (BRMIX).", "definitions": "A positive shift is to a higher binding energy. It's that between two peaks of one sample, with one Fermi level, in the limit of few defects. A defect that moves the Fermi level also moves all the peaks together, which isn't counted. A charged defect's own potential is counted, with no screening by free carriers or by a nearby defect of the other sign. The initial-state part is from the Kohn–Sham core level in the ground state, and the screening part is the rest, which is negative where the electrons screen the hole better than at the reference. The final state is the one that an SCF with a closed shell reached, and there are no satellites, widths or intensities. Few atoms lie beside a dilute defect, so a shift doesn't show that its peak could be seen. A small v is a vacancy.", "lab_check": "This method missed its lab check, whose mark was a mean miss of 25%. On 36 shifts of a host's atom with one or two known bonds changed, r²SCAN's mean miss was 0.63 eV, or 56% of the measured shifts' mean size (59% in HSE06 and 52% in PBEsol). Of the 34 that were measured at 0.3 eV or more, it gave 33 the right sign and 1 almost no shift, but it gave the smaller shift of Si–H in silicon the wrong sign. All are lines of O, C, Si, Ge or As, so no metal's line was checked, and none was measured at a lone defect in a bulk crystal. They are of the same bond at a surface, at an interface or in a film, where its strain, screening and charge differ. Our shift was too large in 13 of the 14 where our defect was charged (mostly O–H), and too small in 15 of the 22 where it was neutral. On 6 shifts between two forms of a guest, mostly in heavily doped or implanted samples, r²SCAN's mean miss was 2.55 eV (89%), with every sign right. Most of that miss is from two shifts in SiO₂ between forms of opposite charge, which it made about 2.5 times too large.", "known_error": "In our tests in r²SCAN, a cell about twice as large moved 35 shifts at 16 charged defects by a mean 0.02 eV (1.5% of their mean size) and at most 0.08, and 12 shifts at 6 neutral ones by a mean 0.04 eV (6%) and at most 0.15, at a deep defect in silicon. A cutoff of 600 eV with harder PAW files for the light elements moved 20 shifts by a mean 0.01 eV (0.7%). Like atoms' core levels in the perfect cells differ by up to 0.04 eV, and mostly by under 0.01, so a shift of under 0.1 eV means little. Searching 61 defects again, with three times the random moves, found a lower state at 7 of their 183 stable charges (4%).", "notes": ["With one k-point, atoms that should be alike beside a deep defect in silicon can differ in their places and shifts, and the most shifted of them is the one given. This host's narrow gap probably gives it the same error.", "For Be 1s, r²SCAN's initial-state shifts are rough, and so are its screening parts. The whole shifts aren't affected."], "lines": [{"line": "N 1s", "atom": "N1", "which": "the defect's own N", "neighbours_in_r²SCAN": "1 Be at 1.77 Å and 3 Ga at 2.06 to 2.07 Å", "Bader_charge_in_r²SCAN_e": -1.6, "against": "the line of N_As(0) in the same crystal", "shift_eV": {"r²SCAN": -0.37, "HSE06": -0.38, "PBEsol": -0.35}, "agreement_between_methods": "The three methods agree on the sign. They span 0.03 eV, or 8% of their mean size.", "parts_in_r²SCAN_eV": {"initial_state": -0.53, "screening": 0.16}, "alignment_and_images_included_in_r²SCAN_eV": -0.19, "reference_sites_in_r²SCAN": [{"neighbours": "4 Ga at 2.07 Å", "Bader_charge_e": -1.34}]}, {"line": "Be 1s", "atom": "Be2", "which": "the defect's own Be", "neighbours_in_r²SCAN": "1 N at 1.77 Å and 3 As at 2.43 to 2.44 Å", "Bader_charge_in_r²SCAN_e": 1.6, "against": "the line of Be_Ga(-1) in the same crystal", "note": "With the hole in the reference the far atoms feel only part of the charge that they do of a hole in the perfect crystal (69% in PBEsol). So some charge may have fallen towards that hole, or another final state may lie close by, and this shift is less sure.", "shift_eV": {"r²SCAN": 0.84, "HSE06": 0.86, "PBEsol": 0.76}, "agreement_between_methods": "The three methods agree on the sign. They span 0.10 eV, or 12% of their mean size.", "alignment_and_images_included_in_r²SCAN_eV": -0.03, "reference_sites_in_r²SCAN": [{"neighbours": "4 As at 2.29 to 2.30 Å", "Bader_charge_e": 1.54}]}, {"line": "Ga 2p", "atom": "Ga3", "which": "the Ga whose bonds the defect changes most, or one of several such, which is on or near a site of its own, 2.1 Å from the nearest part of the defect", "neighbours_in_r²SCAN": "1 N at 2.06 Å and 3 As at 2.51 to 2.53 Å", "Bader_charge_in_r²SCAN_e": 0.87, "against": "the line of Ga in the perfect crystal", "shift_eV": {"r²SCAN": 0.08, "HSE06": 0.1, "PBEsol": 0.05}, "agreement_between_methods": "The three methods agree that it's within 0.1 eV of zero. They span 0.05 eV.", "parts_in_r²SCAN_eV": {"initial_state": -0.06, "screening": 0.14}, "alignment_and_images_included_in_r²SCAN_eV": -0.22, "reference_sites_in_r²SCAN": [{"neighbours": "4 As at 2.45 Å", "Bader_charge_e": 0.67}]}], "structure_in_r²SCAN": {"shape": "One N lies on a 4-fold site of As, with 1 Be at 1.77 Å and 3 Ga at 2.06 to 2.07 Å. One Be lies 0.59 Å from a 4-fold site of Ga, with 1 N at 1.77 Å and 3 As at 2.43 to 2.44 Å. Those two atoms are 1.77 Å apart.", "largest_force_eV_per_Å": 0.02, "triplet_above_the_closed_shell_at_this_structure_and_k_point_eV": 1.47, "references": {"Be_Ga(-1)": "One Be lies on a 4-fold site of Ga, with 4 As at 2.29 to 2.30 Å.", "N_As(0)": "One N lies on a 4-fold site of As, with 4 Ga at 2.07 Å."}, "primitive_cell_Å": ["2.8340 -2.8341 0.0000", "-2.8340 0.0000 -2.8340", "2.8340 2.8341 0.0000"], "supercell_matrix": [[3, 6, 3], [3, 0, 3], [3, 0, -3]], "nearest_image_Å": 17}, "run_times": ["r²SCAN relaxation in VASP, with core levels and a triplet's single point, 3 runs (216 atoms): 1,097 to 2,160 s each on 16 vCPUs (AMD EPYC).", "r²SCAN relaxation of the perfect cell in VASP, with core levels (216 atoms): 655 s on 16 vCPUs (AMD EPYC).", "r²SCAN single point in VASP, and its Bader charges in critic2, 4 runs (216 atoms): 976 to 1,237 s each on 16 vCPUs (AMD EPYC, Intel Xeon).", "r²SCAN single points without a core hole and with each, in VASP, from a semilocal warm-up, 6 runs (216 atoms): 730 to 1,591 s each on 16 vCPUs (AMD EPYC, Intel Xeon).", "HSE06 single point without a core hole, in VASP, from a semilocal warm-up, 6 runs (216 atoms): 1,531 to 3,233 s each on 16 vCPUs (AMD EPYC).", "HSE06 single point with a core hole, in VASP, from a semilocal warm-up, 7 runs (216 atoms): 1,597 to 3,195 s each on 16 vCPUs (AMD EPYC, Intel Xeon).", "PBEsol single points without a core hole and with each, in VASP, from a semilocal warm-up, 6 runs (216 atoms): 564 to 1,122 s each on 16 vCPUs (AMD EPYC, Intel Xeon).", "PBEsol single point without a core hole, in VASP, from a semilocal warm-up (216 atoms): 140 s on 16 vCPUs (Intel Xeon)."]}